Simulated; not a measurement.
{"formula": "URuSi", "space_group": "Pnma", "property": "phonon-limited electrical resistivity", "method": {"name": "An attempt at harmonic phonons and their coupling to the electrons by linear response in r²SCAN, without spin–orbit coupling", "program": "dft", "known_error": "In our tests, several metals that have been made had an imaginary phonon in PBEsol, and of the 48 that didn't, three had one in r²SCAN. None of those had U or a heavier element."}, "notes": ["The run wasn't on the structure given, but on the one to which it relaxes again in r²SCAN without moments.", "The remaining notes are on the crystal's structure and ground state.", "A partly filled 5f shell has several states in r²SCAN, and a calculation can end in one that is up to 0.1 eV per atom above the lowest, with another gap and another ranking of the magnetic orders. In our tests, r²SCAN's volumes for metals with moments on uranium ran from 4% too small to 7% too large.", "DFT can miss strong correlation in the 5f bands of uranium, so the real states at the Fermi level may be quite different.", "r²SCAN can give a metal moments that are too large, or that the real one lacks, and can choose the wrong order."], "caution": "The crystal's structure or ground state is in some doubt; see the notes after the results.", "structure": {"cell": {"a": 7.532, "b": 4.202, "c": 6.514}, "sites": [["U", "4c", 0.0035, 0.25, 0.1531], ["Ru", "4c", 0.3729, 0.25, 0.9254], ["Si", "4c", 0.1946, 0.25, 0.6107]], "relaxed_in": "r²SCAN", "starting_structure": "a calculated one from the Materials Project"}, "values": {"resistivity_300K_microohm_cm": null}, "ground_state": {"method": "r²SCAN", "program": "dft", "energy_above_hull_meV_per_atom": 28, "magnetic_order": "antiferromagnetic"}, "notes_on_the_results": {"notes": ["No value is given. The ground state has moments, which a run in PBEsol didn't keep, and this calculation is of the crystal without them. r²SCAN treats the f electrons of U as ordinary band electrons, which is wrong where they are nearly localised.", "In r²SCAN it has an imaginary harmonic phonon, of 5.8i meV at Γ. The crystal may distort, or be held by its atoms' own motion, or the functional may be wrong. In that phonon, U has 83% of the atoms' mean square displacement and Si 15%. That displacement is 100% along b. Of the mean square motion between U and its nearest neighbours (Si, Ru and U), 39% is along the bonds and the rest across them.", "The remaining notes are on the crystal's structure and ground state.", "Learned potentials relaxed some other structures of this formula and put them higher, and DFT didn't calculate them, so one may still be lower.", "The ground state's moments on uranium are the spins alone, without the orbital moments that spin–orbit coupling brings. The real moments on uranium, and their order, may be quite different, and in many such metals they vanish.", "Spin–orbit coupling takes the ground state's density of states at the Fermi level from 0.39 to 0.50 per eV per atom."]}, "run_times": {"this_property": ["r²SCAN single point, 2 runs (12 atoms): 11 s (54 k-points) and 37 s (450 k-points) on 4 vCPUs (Intel Xeon).", "r²SCAN relaxation, 2 runs (12 atoms): 48 s (192 k-points, 4 steps) and 1.7 min (200 k-points, 11 steps) on 16 vCPUs (Intel Xeon).", "r²SCAN DFPT electron–phonon coupling with its ground state, Boltzmann resistivity and Eliashberg equations, stopped early after an imaginary phonon (12 atoms, 324 k-points, 12-point q-mesh): 12 min on 60 vCPUs (AMD EPYC).", "Together these used 13 vCPU-hours."]}}